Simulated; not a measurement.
{"formula": "Ca2PdCu2", "space_group": "Immm", "property": "plasma frequency and Fermi velocity", "method": {"name": "r²SCAN", "program": "The DFT code and BoltzTraP2 26.3.1", "known_error": "In our tests on 28 metals, its plasma frequencies missed the measured ones by 13% in the median and were mostly too high, most of all in the magnets Fe and FeSn, at 1.7 and 2.6 times the measured."}, "notes": ["BoltzTraP2 interpolated the bands from 320 irreducible k-points. The sums over the Fermi surface are at 300 K, without spin–orbit coupling. The plasma frequency is Drude's, unscreened. All electrons are taken to have one mean free path λ, which isn't calculated. Correlations that make electrons heavier are left out."], "structure": {"cell": {"a": 4.531, "b": 5.016, "c": 8.817}, "sites": [["Ca", "4i", 0, 0, 0.3076], ["Pd", "2b", 0, 0.5, 0.5], ["Cu", "4g", 0, 0.2536, 0]], "relaxed_in": "r²SCAN", "starting_structure": "a calculated one from the Alexandria database"}, "values": {"plasma_frequency_eV": 4.95, "rms_fermi_velocity_1e5_m_per_s": 6.67, "resistivity_times_mean_free_path_1e-16_ohm_m2": 13.8, "lowest_plasma_frequency_eV": 4.21, "highest_plasma_frequency_eV": 5.41, "resistivity_times_mean_free_path_along_best_axis_1e-16_ohm_m2": 11.6, "resistivity_times_mean_free_path_along_worst_axis_1e-16_ohm_m2": 18.8}, "ground_state": {"method": "r²SCAN", "program": "dft", "energy_above_hull_meV_per_atom": 34, "magnetic_order": "none"}, "notes_on_the_results": {"notes": ["The plasma frequency is 5.41 eV along a, 5.14 along b and 4.21 along c, with a root mean square of 4.95. On their own k-mesh, these sums have 0.42 states per eV and atom at the Fermi level.", "The resistivity times λ is 11.6 × 10⁻¹⁶ Ω m² along a, 12.8 along b and 18.8 along c, with a harmonic mean of 13.8."]}, "run_times": {"this_property": ["r²SCAN single point with band energies, 3 runs (5 atoms, 576 k-points): from 16 s (bands at 129 k-points) to 21 s (bands at 320 k-points) on 4 vCPUs (AMD EPYC), summing to 56 s.", "BoltzTraP2, band interpolation and Boltzmann transport, 2 runs (5 atoms, 4 bands): 8 s (320 irreducible k-points) and 9 s (129 irreducible k-points) on 4 vCPUs (Intel Xeon).", "Together these used 4.9 vCPU-minutes."]}}